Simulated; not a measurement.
{"formula": "Ba2Cu3AlGe4", "space_group": "P-4m2", "property": "relaxed structure and formation energy", "method": {"name": "r²SCAN", "program": "dft", "known_error": "On alloys and other crystals with few anions or none in our tests, it missed measured formation enthalpies by 0.05 eV per atom and volumes by 1.5% on average. Its competing phases and elements may have used any of our builds. Put on one zero, their energies agreed within 0.13 meV per atom in nine of ten, but about one magnetic run in fifty ended in another state."}, "notes": ["The hull is built from a list of measured and predicted phases of these elements, in the same method. Most of those were relaxed by a learned potential and then loosely by DFT, which in a few left the potential's cell as it was.", "In our tests the cohesive energies of 22 transition metals missed by 0.4 eV per atom on average, and a compound carries its elements' errors in proportion.", "The states at the Fermi level are averaged over about 0.1 eV.", "A label such as Cu1 counts that element's sites, in the structure's order.", "The formation energy is relative to bcc Ba, fcc Cu, fcc Al and diamond Ge.", "Our list of phases has no other structure of this formula, so none was compared."], "values": {"formation_energy_eV_per_atom": -0.366, "energy_above_hull_meV_per_atom": 93, "cohesive_energy_eV_per_atom": 3.85, "band_gap_eV": 0.0, "states_at_fermi_level_per_eV_per_atom": 0.39, "unenhanced_sommerfeld_coefficient_mJ_per_K2_per_mol_of_atoms": 0.92, "density_g_per_cm3": 6.36, "volume_Å3_per_atom": 20.43, "magnetic_order": "none", "dimensions_of_bonding": 3, "is_polar": false, "nearest_neighbours_Å": {"Cu–Ge": 2.53, "Al–Ge": 2.61, "Ba–Ge": 3.34}, "neighbours": {"Ba": "8 Ge (4 at 3.34 and 4 at 3.43 Å), 6 Cu (4 at 3.36 and 2 at 3.51 Å) and 2 Al at 3.51 Å", "Cu1": "4 Ge at 2.61 Å, 4 Al at 3.07 Å and 4 Ba at 3.51 Å", "Cu2": "5 Ge (4 at 2.53 and 1 at 2.66 Å) and 4 Ba at 3.36 Å", "Al": "4 Ge at 2.61 Å, 4 Cu at 3.07 Å and 4 Ba at 3.51 Å", "Ge1 and Ge2": "4 Cu at 2.53 Å, 4 Ge at 3.07 Å and 4 Ba at 3.43 Å", "Ge3": "3 Cu (2 at 2.61 and 1 at 2.66 Å), 2 Al at 2.61 Å and 4 Ba at 3.34 Å"}, "lowest_mixture_of_other_formulas": [{"formula": "BaGe2", "space_group": "Pnma", "share_of_atoms": 0.6, "formation_energy_eV_per_atom": -0.631, "structure_is_from": "the Materials Project"}, {"formula": "Cu3Al", "space_group": "Pmmn", "share_of_atoms": 0.4, "formation_energy_eV_per_atom": -0.199, "structure_is_from": "the Materials Project"}], "energy_above_that_mixture_meV_per_atom": 93}, "structure": {"cell": {"a": 4.346, "c": 10.815}, "sites": [["Ba", "2g", 0, 0.5, 0.2551], ["Cu", "1a", 0, 0, 0], ["Cu", "2g", 0, 0.5, 0.6201], ["Al", "1b", 0.5, 0.5, 0], ["Ge", "1c", 0.5, 0.5, 0.5], ["Ge", "1d", 0, 0, 0.5], ["Ge", "2g", 0, 0.5, 0.8665]], "relaxed_in": "r²SCAN", "before_relaxation": {"source": "a guess, made by putting other elements into a known structure and scaling its cell", "space_group": "P-4m2", "cell": {"a": 4.246, "c": 11.424}, "sites": [["Ba", "2g", 0, 0.5, 0.2532], ["Cu", "1a", 0, 0, 0], ["Cu", "2g", 0, 0.5, 0.6366], ["Al", "1b", 0.5, 0.5, 0], ["Ge", "1c", 0.5, 0.5, 0.5], ["Ge", "1d", 0, 0, 0.5], ["Ge", "2g", 0, 0.5, 0.8572]]}}, "notes_on_the_results": {"notes": ["DFT reaches this structure both by itself and after a learned potential has taken the relaxation's first steps. No distortion of lower symmetry was looked for, except any that an order of spins or orbitals brings, so the crystal may be unstable against one.", "No lower state came from starting with parallel spins."]}, "run_times": {"relaxation_and_ground_state": ["The learned potential PET-MAD, first guess at the structure, which DFT may not use (10 atoms): 11 s on 4 vCPUs (Intel Xeon).", "r²SCAN single point, 6 runs (10 atoms): from 13 s (50 k-points, spin-polarised) to 36 s (432 k-points) on 4 vCPUs (AMD EPYC), summing to 2.1 min.", "r²SCAN relaxation (10 atoms, 196 k-points, 5 steps): 13 s on 16 vCPUs (AMD EPYC).", "r²SCAN relaxation (10 atoms, 100 k-points, 5 steps): 30 s on 4 vCPUs (AMD EPYC).", "r²SCAN single point with band energies (10 atoms, 256 k-points, bands at 121 k-points): 17 s on 16 vCPUs (AMD EPYC).", "Together these used 19 vCPU-minutes."]}}